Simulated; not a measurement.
{"formula": "La3BiN", "space_group": "P6_3/mmc", "property": "optical response and colour of a metal", "method": {"name": "r²SCAN+rVV10", "program": "dft", "known_error": "In our tests on 21 metals, its reflectance near 633 nm missed the measured one by 4 percentage points in the median, but by 19 to 28 in copper, TiN and AuAl₂, and in an earlier test by 38 in VN."}, "notes": ["The spectrum is that of independent particles, without local fields or spin–orbit coupling. The free electrons' damping isn't calculated, but taken as 0.1 eV. The transitions between bands are smeared by 0.1 eV, and their lifetimes, which would smooth peaks and dips, are left out.", "A reflectance is a flat surface's at normal incidence, and the colour is that of its mirror reflection in daylight. They and ε are means over polarisations. The film is free-standing and has that mean ε, and the sunlight is AM1.5G. The sphere is far smaller than the wavelength, and a value for a range is a mean over photon energy. The dip is the lowest clear local minimum from 390 to 750 nm, and its place is only rough.", "These are the figures of the magnetic order that is given, and can change much with that order. The plasma energy and colour can be far off if the moments are false. r²SCAN+rVV10 misplaces the f levels of La, so the transitions from or to them are unreliable.", "The lowest plasmon is taken as the first energy at which ε₁ rises through zero with an ε₂ under 2, or under 5 if that zero is sharp. The strongest peak of energy loss can lie far higher. Over 8 eV ε₁ often grazes zero, so the plasmon can be many eV wide, and another zero could have counted. Its energy hasn't been tested against measurement."], "caution": "The crystal's structure or ground state is in some doubt; see the notes after the results.", "structure": {"cell": {"a": 7.139, "c": 6.001}, "sites": [["La", "6h", 0.8363, 0.6726, 0.25], ["Bi", "2c", "1/3", "2/3", 0.25], ["N", "2a", 0, 0, 0]], "relaxed_in": "r²SCAN+rVV10", "starting_structure": "a calculated one from the Open Quantum Materials Database"}, "values": {"unscreened_plasma_energy_of_free_electrons_eV": 2.95, "least_unscreened_plasma_energy_over_polarisations_eV": 2.89, "polarisation_of_plasmon_and_onset": "none, as they are those of the mean ε", "lowest_plasmon_eV": 12.38, "interband_onset_eV": null, "reflectance_percent": {"450 nm": 34, "550 nm": 31, "633 nm": 32, "650 nm": 33}, "permittivity_at_633_nm": {"ε1": 2.5, "ε2": 6.9}, "dip_in_reflectance": {"wavelength_nm": 580, "reflectance_percent": 30}, "interband_ε2": {"0.5 eV": 52, "0.75 eV": 37, "1 eV": 26, "1.25 eV": 16, "1.5 eV": 8.7, "2 eV": 6.6, "3 eV": 9.6, "5 eV": 9.7}, "colour_CIELAB": {"L*": 62, "a*": 1, "b*": -4, "C*": 4}, "sunlight_absorbed_by_an_opaque_piece_percent": 53, "daylight_through_a_10_nm_film_percent": 48, "width_of_hyperbolic_range_eV": 0.0, "absorption_of_a_small_sphere_in_water_um2_per_um3": {"400 to 700 nm": 15, "700 to 1350 nm": 11}, "mean_interband_ε2_from_800_to_2500_nm": 27}, "ground_state": {"method": "r²SCAN+rVV10", "program": "dft", "energy_above_hull_meV_per_atom": 19, "magnetic_order": "ferromagnetic", "kind_of_order_is_decided_in_this_method": false}, "notes_on_the_results": {"notes": ["The free electrons' plasma energy is 2.95 eV (2.9 across c and 3.1 along c). The mean ε₁ first rises through zero at 1.70 eV, but with an ε₂ of 8.3 that is too damped to count as a plasmon. The lowest zero that is sharp, or has little loss, is the plasmon at 12.38 eV.", "Up to 8 eV, the mean ε₂ of the transitions between bands has a local peak of 14 at 4.2 eV. It is already over 1 at 0.3 eV, the lowest energy that is looked at, so no onset is given. A clear window, in which it stays under 1 just above the plasmon, is looked for only where the plasmon lies under 5 eV.", "At 633 nm, by axis, ε is 3.8 + 6.6i across c and −0.10 + 7.6i along c. Depending on the polarisation, it reflects 29% across c and 38% along c, a contrast of 9 points.", "Between 0.5 and 5 eV, a small sphere of it in water absorbs with its most prominent peak at 1.58 eV, where its cross-section for each volume is 19 μm² per μm³ and ε is −2.3 + 8.4i for the polarisation that absorbs most. By 5 eV that cross-section has risen further, to 55. The sphere's plasmon needs ε₁ near −3.5 and a small ε₂.", "From 4.37 eV to 4.63 eV, ε₁ is negative for one polarisation and positive for another, and that is the widest of several such stretches. But to count as hyperbolic it has to be larger in size than ε₂ in both, and no such range is 0.05 eV wide. Within that stretch it comes nearest at 4.50 eV, where ε is 1.1 + 13i across c and −1.2 + 14i along c.", "The remaining notes are on the crystal's structure and ground state.", "The magnetic order is undecided, since a rougher run with opposed spins, which are slight within the atomic spheres, ended near or below parallel spins and wasn't followed up. DFT often gives a metal weak moments that the real one lacks, so this one's may not be real."]}, "run_times": {"this_property": ["r²SCAN+rVV10 single point with independent-particle optics (10 atoms, 392 k-points, 200 bands, k·p interpolation between the k-points, spin-polarised): 76 s on 16 vCPUs (AMD EPYC)."]}}